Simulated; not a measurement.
{"formula": "CoAl", "space_group": "Pm-3m", "property": "the elastic constants, and the bulk, shear and Young's moduli", "method": {"name": "small strains, starting from the crystal as relaxed in r²SCAN", "program": "our DFT code", "run_in": "r²SCAN", "as_run": ["Our DFT code strained the relaxed crystal, in r²SCAN."], "in_general": "The cell is strained slightly along each independent direction, its atoms are relaxed, and the elastic constants are read from the stresses, in the ground state's own method and magnetic order. The moduli are Hill's means for a dense polycrystal at 0 K. They say how a perfect crystal gives at first, and nothing of when it yields or breaks. Our DFT code, VASP or ABINIT gives the forces and stresses, and our own scripts fit the constants to them. Outside our DFT code they also relax the atoms, and they correct VASP's stress for its cutoff."}, "notes": ["Our DFT code strained the relaxed crystal, in r²SCAN."], "structure": {"cell": {"a": 2.834}, "sites": [["Co", "1a", 0, 0, 0], ["Al", "1b", 0.5, 0.5, 0.5]], "relaxed_in": "r²SCAN", "starting_structure": "a calculated one from the Open Quantum Materials Database"}, "values": {"bulk_modulus_in_GPa": 177, "shear_modulus_in_GPa": 137, "Young's_modulus_in_GPa": 327}, "notes_on_the_results": {"notes": ["Elastic constants in GPa (atoms relaxed under strains of about 2%, averaged over magnetic domains): C₁₁ = 323, C₁₂ = 104, C₄₄ = 159.", "A polycrystal, by Hill's mean: bulk modulus 177 GPa, shear modulus 137 GPa, Young's modulus 327 GPa, Poisson's ratio 0.19."]}, "run_times": {"this_calculation": ["Our DFT code, r²SCAN relaxation in a fixed cell for the elastic constants, 5 runs (4 atoms, 9,025 k-points, spin-polarised, 1 step): 14 s to 1.7 min each on 16 vCPUs, summing to 4.3 min."]}}